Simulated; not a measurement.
{"formula": "Ba2AgGa3Al4", "space_group": "P-4m2", "property": "orbital make-up of the electronic states", "method": {"name": "r²SCAN, with Löwdin's projections of the states", "program": "our DFT code", "known_error": "In our tests on 61 crystals, our DFT code and VASP agreed within 0.05 eV on a centre and 1 point on a share nine times in ten, but another choice of orbitals often changes a share by 10 to 60% of itself, and typically moves a centre by 0.1 eV, or by 0.3 for an early metal's d and 0.7 for a metal's p."}, "notes": ["Our DFT code projects the states on free atoms' orbitals, made orthogonal by Löwdin's method, and our own script averages over energy, so counts and shares are approximate.", "A shell's centre is the mean energy of the middle 80% of its filled states, over all its element's atoms, and its marks are the means around their 10% and 90% points. Its count includes its share of the bonds, so a formally empty shell has one too.", "Energies are from the Fermi level, and states are counted down to −12 eV, or −17 for Ba 5p, Ga 4s, Ga 4p and Al 3p. A shell may have gaps between its marks, so its centre is a mean and needn't be a level. Weight in a distant band can pull a mark far out, and the centre too.", "Densities of states are of both spins, and are converged to about 5%, except beside narrow peaks and in dips. Those at the Fermi level are averaged over about 0.1 eV, so beside a steep edge they take in its tail.", "The rest of the states lies in shells that aren't named, such as most elements' outer s, or in no orbital, as between the atoms. Most metals' empty p shells aren't projected on, so their neighbours' counts and shares take in part of that weight.", "The empty d shell of Ba is projected on for the shares, and not for the counts.", "The d shell of Ba is wide enough to take in part of the neighbours' states, so its weight at the Fermi level can be too high.", "These states are calculated without spin–orbit coupling, which would split Ba 5p."], "structure": {"cell": {"a": 4.531, "c": 11.118}, "sites": [["Ba", "2g", 0, 0.5, 0.2521], ["Ag", "1a", 0, 0, 0], ["Ga", "1b", 0.5, 0.5, 0], ["Ga", "2g", 0, 0.5, 0.6317], ["Al", "1c", 0.5, 0.5, 0.5], ["Al", "1d", 0, 0, 0.5], ["Al", "2g", 0, 0.5, 0.8745]], "relaxed_in": "r²SCAN", "starting_structure": "a calculated one from the Alexandria database"}, "values": {"filled_shells": {"Ba 5p": {"electrons_per_atom": 5.9, "centre_eV": -13.42, "lower_mark_eV": -13.6, "upper_mark_eV": -12.1}, "Ag 4d": {"electrons_per_atom": 9.8, "centre_eV": -5.3, "lower_mark_eV": -6.0, "upper_mark_eV": -4.3}, "Ga 4s": {"electrons_per_atom": 1.1, "centre_eV": -6.5, "lower_mark_eV": -8.6, "upper_mark_eV": -2.7}, "Ga 4p": {"electrons_per_atom": 2.6, "centre_eV": -2.72, "lower_mark_eV": -6.9, "upper_mark_eV": -0.6}, "Al 3p": {"electrons_per_atom": 2.2, "centre_eV": -2.98, "lower_mark_eV": -8.3, "upper_mark_eV": -0.5}}, "states_at_the_fermi_level_per_eV_per_atom": 0.35, "mean_states_per_eV_per_atom_in_ranges_from_the_fermi_level": {"−1.5 to 0 eV": 0.44, "−0.3 to 0 eV": 0.36, "0 to 0.3 eV": 0.3, "0 to 1.5 eV": 0.31}, "shares_at_the_fermi_level_percent": {"Al 3p": 37, "Ba 5d": 24, "Ga 4p": 23, "Ag 4d": 2, "Ga 4s": 1, "the rest": 12}, "states_at_the_fermi_level_per_eV_per_atom_of_its_element": {"Ba 5d": 0.41, "Ag 4d": 0.075, "Ga 4s": 0.017, "Ga 4p": 0.27, "Al 3p": 0.32}}, "ground_state": {"method": "r²SCAN", "program": "our DFT code", "energy_above_hull_meV_per_atom": 30, "magnetic_order": "none"}, "notes_on_the_results": {"notes": ["Within 1.5 eV of the Fermi level the density of states, per eV and atom and averaged over about 0.1 eV, is highest (0.63) at the lower end of that range. Within 1.5 eV of the Fermi level it is lowest (0.17) at +0.85 eV."]}, "run_times": {"this_property": ["Our DFT code, r²SCAN single point with density of states, 2 runs (10 atoms, 256 k-points, 1,350-point k-mesh for the density of states): 29 to 35 s each on 16 vCPUs (AMD EPYC).", "Of these, the runs added for the analysis of the shells (methods run: r²SCAN) used 7.7 vCPU-minutes.", "Of these, the runs added for the analysis of the Fermi level (methods run: r²SCAN) used 9.3 vCPU-minutes.", "A calculation may also rest on runs that weren't added for it."]}}